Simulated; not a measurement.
{"formula": "Fe2Al5", "space_group": "P6_3/mmc", "property": "phonon spectrum", "method": {"name": "harmonic phonons by finite displacements in r²SCAN", "program": "Our DFT code for the forces and phonopy 4.13 for the interpolation, with our own scripts for the force constants and sums", "known_error": "In our tests of r²SCAN, 11 of 136 crystals with a measured structure had an imaginary mode, and in 7 crystals whose lowest mode was at 20i to 73i cm⁻¹, VASP's lay within 9 cm⁻¹ of it."}, "notes": ["The force constants are from frozen waves at 4 distinct wavevectors, on a superlattice that is at least 15 Å across. The softest waves were calculated again with more k-points.", "The electrons are smeared by 0.15 eV, which weakens any anomaly that comes from the Fermi surface.", "The zone's boundary is listed only where a wave doubles the cell.", "The k-points can move a metal's low modes far: in our tests a denser mesh raised one by half in one metal, and made a large imaginary one real in another.", "A negative frequency is an imaginary one.", "The remaining notes are on the crystal's structure and ground state.", "r²SCAN puts the magnetic metals Cr, Fe and Co too low in energy beside many of their compounds, so one that has been made can seem unstable, most of all where that element is among its competing phases.", "r²SCAN can give a metal moments that are too large, or that the real one lacks, and can choose the wrong order."], "caution": "Some of these results are doubtful; see the notes after them.", "structure": {"cell": {"a": 7.599, "c": 7.802}, "sites": [["Fe", "2c", "1/3", "2/3", 0.25], ["Fe", "6h", 0.8792, 0.7584, 0.25], ["Al", "2a", 0, 0, 0], ["Al", "6h", 0.5319, 0.0638, 0.25], ["Al", "12k", 0.1981, 0.3962, 0.0514]], "relaxed_in": "r²SCAN", "starting_structure": "a guess, made by putting other elements into another crystal's structure, and relaxing or resizing it with learned potentials"}, "values": {"has_imaginary_modes": true, "most_imaginary_frequency_cm-1": -36, "most_imaginary_at": "M", "highest_frequency_cm-1": 441, "optical_frequencies_at_gamma_cm-1": [122, 122, 135, 151, 151, 152, 152, 156, 160, 168, 168, 170, 173, 173, 179, 180, 180, 188, 188, 194, 194, 195, 195, 201, 201, 202, 203, 203, 208, 208, 210, 215, 225, 225, 230, 230, 236, 237, 237, 241, 242, 242, 248, 249, 249, 254, 260, 274, 280, 280, 283, 295, 312, 312, 317, 317, 319, 319, 321, 329, 341, 341, 353, 353, 358, 360, 360, 364, 364, 369, 375, 386, 386, 394, 402, 402, 414, 429, 429, 434, 434], "frequencies_at_zone_boundary_cm-1": {"M": [-36, 82, 86, 112, 116, 122, 132, 139, 140, 145, 159, 162, 166, 167, 167, 172, 173, 173, 174, 178, 184, 184, 192, 192, 194, 199, 201, 203, 203, 203, 213, 221, 222, 225, 226, 226, 228, 228, 232, 235, 238, 239, 243, 243, 244, 244, 248, 252, 255, 257, 260, 262, 286, 287, 287, 289, 302, 308, 315, 320, 321, 329, 329, 335, 344, 355, 356, 358, 358, 363, 366, 367, 367, 374, 377, 379, 393, 397, 403, 408, 428, 431, 434, 441], "A": [97, 97, 97, 97, 128, 128, 139, 139, 139, 139, 164, 164, 174, 174, 176, 176, 176, 176, 180, 180, 180, 180, 196, 196, 197, 197, 197, 197, 197, 197, 216, 216, 216, 216, 222, 222, 223, 223, 223, 223, 230, 230, 240, 240, 240, 240, 266, 266, 269, 269, 271, 271, 271, 271, 306, 306, 316, 316, 316, 316, 326, 326, 326, 326, 355, 355, 355, 355, 364, 364, 368, 368, 377, 377, 385, 385, 385, 385, 415, 415, 431, 431, 431, 431], "L": [101, 101, 114, 114, 115, 115, 124, 124, 136, 136, 156, 156, 162, 162, 164, 164, 186, 186, 187, 187, 193, 193, 195, 195, 200, 200, 203, 203, 205, 205, 213, 213, 216, 216, 222, 222, 224, 224, 231, 231, 241, 241, 245, 245, 247, 247, 250, 250, 256, 256, 256, 256, 289, 289, 290, 290, 298, 298, 316, 316, 327, 327, 330, 330, 348, 348, 353, 353, 361, 361, 368, 368, 379, 379, 383, 383, 392, 392, 400, 400, 432, 432, 439, 439]}, "dispersion_cm-1": {"(ζ, 0, 0)": {"ζ = 0": [0, 0, 0, 122, 122, 135, 151, 151, 152, 152, 156, 160, 168, 168, 170, 173, 173, 179, 180, 180, 188, 188, 194, 194, 195, 195, 201, 201, 202, 203, 203, 208, 208, 210, 215, 225, 225, 230, 230, 236, 237, 237, 241, 242, 242, 248, 249, 249, 254, 260, 274, 280, 280, 283, 295, 312, 312, 317, 317, 319, 319, 321, 329, 341, 341, 353, 353, 358, 360, 360, 364, 364, 369, 375, 386, 386, 394, 402, 402, 414, 429, 429, 434, 434], "ζ = 1/4*": [52, 61, 72, 88, 108, 134, 142, 143, 148, 148, 151, 161, 164, 165, 169, 171, 175, 177, 180, 181, 189, 190, 191, 195, 195, 197, 199, 199, 201, 203, 208, 216, 219, 219, 222, 227, 228, 230, 230, 234, 237, 238, 238, 239, 240, 245, 253, 253, 255, 259, 272, 274, 277, 285, 290, 297, 307, 314, 317, 319, 323, 326, 330, 334, 340, 353, 355, 357, 360, 362, 364, 368, 368, 373, 382, 394, 395, 399, 401, 401, 429, 433, 435, 437], "ζ = 1/2": [-36, 82, 86, 112, 116, 122, 132, 139, 140, 145, 159, 162, 166, 167, 167, 172, 173, 173, 174, 178, 184, 184, 192, 192, 194, 199, 201, 203, 203, 203, 213, 221, 222, 225, 226, 226, 228, 228, 232, 235, 238, 239, 243, 243, 244, 244, 248, 252, 255, 257, 260, 262, 286, 287, 287, 289, 302, 308, 315, 320, 321, 329, 329, 335, 344, 355, 356, 358, 358, 363, 366, 367, 367, 374, 377, 379, 393, 397, 403, 408, 428, 431, 434, 441]}, "(ζ, ζ, 0)": {"ζ = 0": [0, 0, 0, 122, 122, 135, 151, 151, 152, 152, 156, 160, 168, 168, 170, 173, 173, 179, 180, 180, 188, 188, 194, 194, 195, 195, 201, 201, 202, 203, 203, 208, 208, 210, 215, 225, 225, 230, 230, 236, 237, 237, 241, 242, 242, 248, 249, 249, 254, 260, 274, 280, 280, 283, 295, 312, 312, 317, 317, 319, 319, 321, 329, 341, 341, 353, 353, 358, 360, 360, 364, 364, 369, 375, 386, 386, 394, 402, 402, 414, 429, 429, 434, 434], "ζ = 1/3*": [-59, 101, 101, 120, 120, 123, 123, 131, 131, 148, 148, 150, 150, 165, 169, 174, 180, 180, 186, 186, 186, 189, 189, 190, 191, 193, 206, 209, 210, 210, 212, 212, 220, 220, 224, 225, 225, 230, 230, 231, 231, 242, 242, 245, 245, 248, 248, 250, 257, 264, 264, 265, 267, 267, 297, 297, 304, 304, 320, 324, 324, 329, 329, 333, 335, 347, 360, 361, 361, 365, 365, 366, 366, 378, 386, 386, 387, 387, 395, 408, 433, 433, 437, 437], "ζ = 1/2": [-36, 82, 86, 112, 116, 122, 132, 139, 140, 145, 159, 162, 166, 167, 167, 172, 173, 173, 174, 178, 184, 184, 192, 192, 194, 199, 201, 203, 203, 203, 213, 221, 222, 225, 226, 226, 228, 228, 232, 235, 238, 239, 243, 243, 244, 244, 248, 252, 255, 257, 260, 262, 286, 287, 287, 289, 302, 308, 315, 320, 321, 329, 329, 335, 344, 355, 356, 358, 358, 363, 366, 367, 367, 374, 377, 379, 393, 397, 403, 408, 428, 431, 434, 441]}, "(0, 0, ζ)": {"ζ = 0": [0, 0, 0, 122, 122, 135, 151, 151, 152, 152, 156, 160, 168, 168, 170, 173, 173, 179, 180, 180, 188, 188, 194, 194, 195, 195, 201, 201, 202, 203, 203, 208, 208, 210, 215, 225, 225, 230, 230, 236, 237, 237, 241, 242, 242, 248, 249, 249, 254, 260, 274, 280, 280, 283, 295, 312, 312, 317, 317, 319, 319, 321, 329, 341, 341, 353, 353, 358, 360, 360, 364, 364, 369, 375, 386, 386, 394, 402, 402, 414, 429, 429, 434, 434], "ζ = 1/4*": [51, 51, 76, 121, 121, 140, 143, 143, 147, 147, 160, 161, 168, 169, 169, 175, 175, 181, 181, 184, 184, 188, 192, 195, 195, 197, 197, 198, 198, 200, 206, 206, 213, 213, 220, 222, 222, 230, 234, 234, 235, 236, 236, 240, 240, 242, 253, 258, 258, 266, 272, 278, 278, 279, 298, 313, 313, 316, 317, 317, 320, 320, 336, 336, 343, 354, 354, 357, 357, 361, 370, 372, 372, 373, 378, 383, 397, 397, 405, 415, 430, 430, 433, 433], "ζ = 1/2": [97, 97, 97, 97, 128, 128, 139, 139, 139, 139, 164, 164, 174, 174, 176, 176, 176, 176, 180, 180, 180, 180, 196, 196, 197, 197, 197, 197, 197, 197, 216, 216, 216, 216, 222, 222, 223, 223, 223, 223, 230, 230, 240, 240, 240, 240, 266, 266, 269, 269, 271, 271, 271, 271, 306, 306, 316, 316, 316, 316, 326, 326, 326, 326, 355, 355, 355, 355, 364, 364, 368, 368, 377, 377, 385, 385, 385, 385, 415, 415, 431, 431, 431, 431]}}, "density_of_states": {"bin_width_cm-1": 25, "percent_of_modes": [0, 0, 1, 2, 3, 6, 8, 12, 10, 13, 7, 5, 6, 5, 10, 6, 2, 5], "percent_imaginary": 0.2}, "mean_frequency_cm-1": null, "zero_point_energy_meV_per_atom": null, "vibrational_entropy_J_per_K_mol_atoms": null, "isochoric_heat_capacity_J_per_K_mol_atoms": null}, "ground_state": {"method": "r²SCAN", "program": "our DFT code", "energy_above_hull_meV_per_atom": 14, "magnetic_order": "antiferromagnetic"}, "notes_on_the_results": {"notes": ["There are imaginary modes at 1 of the 4 wavevectors that were calculated. The lowest calculated mode is 36i cm⁻¹ at M. It has 57% of its kinetic energy on Fe and 43% on Al. Al moves furthest. So in r²SCAN the crystal would distort at 0 K, but that functional can invent such a mode in a magnetic metal. In our test it gave a stable ferromagnet (hcp Co) a mode of about 250i cm⁻¹ in two codes, where PBEsol has a real one at 266 cm⁻¹. The interpolation between the waves goes down to 59i cm⁻¹, which may be its own error.", "The sums over the modes don't count as values, since they need every mode to be real. With every imaginary mode, which is 0.2% of all, taken as a real one of the same size, the sums over the zone give a mean frequency of 255 cm⁻¹, a zero-point energy of 47.5 meV per atom, and at 298 K an entropy of 23.3 and a heat capacity of 21.8 J/(K·mol of atoms). The lowest gap in the spectrum runs from 416 to 428 cm⁻¹.", "It's calculated as a metal, without LO–TO splitting, so if the real crystal has a gap, the top of each band of modes may be too low.", "The forces are those of its calculated antiferromagnetic order at 0 K.", "The dispersion's lines are in the reciprocal axes of the conventional cell, and run from Γ up to the wave that doubles the primitive cell. A point with * is interpolated, which is least sure for the lowest branches, and can make a real mode imaginary. A mode with * that lies below the lowest calculated one may be the interpolation's own error. Here the interpolation may well make the lowest modes too soft."]}, "run_times": {"this_property": ["Our DFT code, r²SCAN single point, 45 runs (spin-polarised): from 55 s (28 atoms, 800 k-points) to 15 min (56 atoms, 192 k-points) on 16 vCPUs, summing to 4.9 h.", "Our DFT code, r²SCAN single point, 14 runs (56 atoms, 400 k-points, spin-polarised): 5.1 to 20 min each on 32 vCPUs, summing to 2.9 h.", "phonopy, phonon spectrum and thermal properties from given force constants (28 atoms): 3 s on 4 vCPUs (AMD EPYC).", "phonopy, phonon density of states from given force constants (28 atoms): 2 s on 4 vCPUs (AMD EPYC).", "phonopy, phonon dispersion from given force constants (28 atoms): 2 s on 4 vCPUs (Intel Xeon).", "Together these used 172 vCPU-hours."]}}